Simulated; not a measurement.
{"formula": "ZnFeAlO4", "space_group": "Imma", "property": "effective masses", "method": {"name": "r²SCAN+U without spin–orbit coupling or phonons, as the bare bands' conductivity masses, averaged over each edge's carriers at 300 K", "program": "The DFT code and BoltzTraP2 26.3.1", "known_error": "We have no test on magnets, whose masses depend strongly on the functional and the U."}, "notes": ["A carrier's mass is the harmonic mean over directions.", "The distance to the next band is the least at one k-point, among the states within 0.1 eV of the edge.", "The moments are held in their order, which a real crystal may have lost at 300 K. Another order, even of nearly the same energy, can halve or double a heavy mass.", "Values are capped at 50 mₑ. A heavier mass is only rough, and the interpolation's noise can make it far too light.", "These masses can depend strongly on the U, and with the same U two codes differed by a quarter in one of our tests. Real carriers in such a crystal may hop as small polarons, which are left out.", "The remaining notes are on the crystal's structure and ground state.", "In our tests on oxides, the gap in r²SCAN with a U missed measured ones by 0.5 eV on average, and was about as often too wide as too narrow.", "r²SCAN+U can choose the wrong magnetic order, or give one to a crystal that really has none."], "values": {"electron_mass_mₑ": 2.5, "electron_masses_by_direction_mₑ": {"along a": 0.91, "along b": 9.4, "along c": "over 50"}, "electron_density_of_states_mass_mₑ": 4.7, "effective_density_of_conduction_states_at_300_K_per_cm3": 2.5e+20, "distance_to_the_next_conduction_band_of_its_spin_eV": 0.34, "hole_mass_mₑ": 2.3, "hole_masses_by_direction_mₑ": {"along a": 0.79, "along c": 33, "along b": "over 50"}, "hole_density_of_states_mass_mₑ": 6.1, "effective_density_of_valence_states_at_300_K_per_cm3": 3.8e+20, "distance_to_the_next_valence_band_of_its_spin_eV": 0.11}, "structure": {"cell": {"a": 5.88, "b": 5.791, "c": 8.305}, "sites": [["Zn", "4e", 0, 0.25, 0.6242], ["Fe", "4c", 0.25, 0.25, 0.25], ["Al", "4a", 0, 0, 0], ["O", "8h", 0, 0.0149, 0.2297], ["O", "8i", 0.2182, 0.25, 0.0064]], "relaxed_in": "r²SCAN+U (U = 2.5 eV on Fe)", "starting_structure": "a guess, made by putting other elements into another crystal's structure, and relaxing or resizing it with learned potentials"}, "ground_state": {"method": "r²SCAN+U", "program": "dft", "energy_above_hull_meV_per_atom": 13, "magnetic_order": "antiferromagnetic"}, "notes_on_the_results": {"notes": ["Electrons: 0.91 mₑ along a, 9.39 along b and 310 along c, with a harmonic mean of 2.48. Their density-of-states mass, with all bands and valleys, is 4.66 mₑ. At the edge's own wavevector, the next band of its spin lies 0.42 eV higher. Among the states within 0.1 eV of the edge, that vertical distance falls to about 0.34 eV.", "Holes: 0.79 mₑ along a, 33.3 along c and 84 along b, with a harmonic mean of 2.31. Their density-of-states mass, with all bands and valleys, is 6.13 mₑ. At the edge's own wavevector, the next band of its spin lies 0.25 eV lower. Among the states within 0.1 eV of the edge, that vertical distance falls to about 0.11 eV.", "The magnetic cell is twice as large as the crystal's primitive cell. That folds the bands, so the next band can be the same one, brought from another wavevector."]}, "run_times": {"this_property": ["r²SCAN+U single point with band energies, 5 runs (28 atoms, 150 k-points, spin-polarised): from 22 s (bands at 45 k-points) to 56 s (bands at 320 k-points) on 16 vCPUs (AMD EPYC), summing to 3.5 min.", "BoltzTraP2, band interpolation and Boltzmann transport (28 atoms, 14 bands, 478 irreducible k-points): 6 s on 4 vCPUs (Intel Xeon).", "Together these used 57 vCPU-minutes."]}}